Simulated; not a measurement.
{"property": "adsorption energy", "adsorbate": "ClF3", "adsorbate_name": "chlorine trifluoride", "adsorbate_formula": "ClF3", "surface": "bare monoclinic HfO₂(001)", "series": ["Adsorption of fluorinating gases on bare monoclinic HfO₂(001), changing the gas", "Adsorption of the compounds MF3 on bare monoclinic HfO₂(001), changing the central atom M", "Adsorption of ClF3 on monoclinic HfO₂(001), changing how the surface is ended"], "definition": "The energy of the slab with one adsorbate, less those of the relaxed clean slab and the free adsorbate, so that a negative one means binding. It has no zero-point, thermal or spin–orbit term.", "method": "Plane-wave PAW DFT, with a dipole correction and Gaussian smearing of 0.01 eV, extrapolated to none. r²SCAN+rVV10 relaxed the slabs at a cutoff of 570 eV with the Γ point. rev-vdW-DF2, RPBE-D3, HSE06-D3 and ωB97M-V are self-consistent single points on those structures, at 510 eV (570 for ωB97M-V). D3 is the dftd3 library's, with zero damping for RPBE and Becke–Johnson damping for HSE06. The free adsorbate is in a box, at Γ. The DFT code's cutoffs are the middle of a smooth edge, and its single points have its search for lower electronic states. The slab's runs have no spin, and that with the adsorbate was tested for a magnetic state.", "slab": "The slab was cut from the bulk crystal, with 4 trilayers, of which the lowest is held. Its back is bare and relaxed. Its cell has 64 O and 32 Hf, and one adsorbate on one side, which is 0.95 per nm².", "search": "The learned potential PET-MAD with D3 and another learned potential proposed poses from 208 starts and 48 further moves. DFT took a few steps in 11 trials, and went on to relax 8. The search was for the whole molecule, and didn't look for its reactions, whose products may lie much lower. Starts were put in contact, so a barrier may lie between the gas and a structure here.", "known_errors": "Against 25 measured energies of small molecules on bare MgO, TiO₂ and ZnO, r²SCAN+rVV10 passed our check. It missed them by 0.12 eV on average (20% of their mean), always binding too strongly, and changes between like cases by 0.08 eV (23%). The other methods' errors in the energies were 9% in rev-vdW-DF2, 17% in RPBE-D3, 24% in HSE06-D3 and 19% in ωB97M-V. None of those adsorbates split or took the slab's atoms, so this case counts as unchecked. In 76 adsorptions of molecules on silicon and, less often, its oxide and nitride, mostly weak ones, the mean differences from our values corrected to CCSD(T) were 8% (0.05 eV) for r²SCAN+rVV10, 10% for rev-vdW-DF2, 12% for ωB97M-V, 15% for RPBE-D3 and 17% for HSE06-D3. In 70 random cases, two searches that were at least as thorough as this one differed by over 0.05 eV in five (by up to 1.2 eV, or about 50%), and in a sixth only one of them found a minimum with the molecule whole. So a lower structure is missed in a few per cent or more. In 25 cases, 1.3 to 2 times the area moved the energy by 0.02 eV on average (1%), and 0.19 at most. In 27 cases on nine crystalline faces, a slab half as thick again moved it by 0.01 eV on average (1%) and 0.08 at most, but on rutile TiO₂(110) the thickness moved it by up to 0.3 eV (12%).", "notes": ["The energies here count from a higher, metastable form."], "outcome": "No start stayed whole when DFT relaxed it, even one that began with no bond to the surface, so there is no value for the whole adsorbate. The rest is for the lowest product of those starts or of the same at other sites, which needn't be the lowest that there is.", "energy_of_that_product_eV": {"r²SCAN+rVV10": -5.56, "rev-vdW-DF2": -4.91, "RPBE-D3": -4.38, "HSE06-D3": -5.4, "ωB97M-V": -5.47}, "agreement": "The 5 functionals agree on the sign. They span 1.18 eV, or 21% of r²SCAN+rVV10's value.", "in_r²SCAN+rVV10": {"geometry": {"about": "A bond here is a distance within 0.4 Å of the sum of two covalent radii, or 0.3 Å with H.", "binding": "It is split into ClF (bonded to the surface's O) and 2 × F (bonded to the surface's Hf). Within the adsorbate 2 Cl–F bonds opened. Within the slab 1 Hf–O bond opened.", "bonds_to_the_surface": {"adsorbate F (which had bonds to 1 Cl) to surface Hf (which had bonds to 6 O)": {"ang": [2.05, 2.16], "bond_index_ICOBI": [0.49, 0.35]}, "adsorbate F (which had bonds to 1 Cl) to surface Hf (which had bonds to 5 O)": {"ang": [2.06, 2.19], "bond_index_ICOBI": [0.47, 0.33]}, "adsorbate Cl (which had bonds to 3 F) to surface O (which had bonds to 2 Hf)": {"ang": [1.55], "bond_index_ICOBI": [1.07]}}, "height_of_its_lowest_F_over_the_outermost_O_ang": 0.13, "its_most_changed_bonds_free_and_adsorbed_ang": {"Cl–F": [[1.614, 1.728]]}, "largest_move_in_the_slab_but_for_H_ang": {"O": 1.39}, "shortest_distance_to_its_periodic_images_ang": 5.52}, "rVV10's_term_within_the_whole_eV": -0.32, "bader_charges_e": {"net_on_the_adsorbate's_atoms": -0.87, "at_its_closest_bonds_before_and_after": {"surface Hf (which had bonds to 6 O)": [2.67, 2.72], "adsorbate F (which had bonds to 1 Cl)": [-0.47, -0.77], "surface Hf (which had bonds to 5 O)": [2.65, 2.7], "adsorbate Cl (which had bonds to 3 F)": [1.31, 1.1]}}, "dipole_of_the_free_adsorbate_debye": 0.57, "shift_of_the_vacuum_level_on_adsorption_eV": 0.42, "other_relaxed_structures": [{"binding": "It is split into ClF (bonded to the surface's O) and 2 × F (bonded to the surface's Hf). Within the adsorbate 2 Cl–F bonds opened. Within the slab 2 Hf–O bonds opened and 1 Hf–O bond formed.", "energy_from_the_same_zero_eV": -5.4}], "structure": {"about": "In Å, from the slab's nearest atom, with z along the outward normal.", "cell_ang": [[10.179, 0.0, 0.0], [0.0, 10.368, 0.0], [0.0, 0.0, 31.0]], "adsorbate": ["Cl 0.85 0.97 0.86", "F -2.39 -1.17 -0.26", "F -0.13 0.88 2.28", "F 2.27 -1.27 -0.49"], "nearest_atoms_of_the_slab": ["O 0.00 0.00 0.00", "Hf 1.82 -2.75 -1.83", "Hf -1.61 0.38 -1.37", "O 2.32 1.47 -0.57", "Hf -3.58 -2.33 -1.65", "Hf 3.66 0.09 -1.49", "O -2.05 -1.23 -2.73", "O 3.15 -1.38 -2.85", "O -4.98 -1.04 -0.97", "O -2.65 -3.86 -0.63", "O 2.69 -4.09 -0.66", "O -2.69 1.71 -0.52", "Hf 1.28 2.83 -1.76", "O -0.19 1.54 -2.22", "O 0.72 -1.57 -3.43", "O -0.01 -3.53 -2.06", "O 2.59 1.16 -3.18", "O 0.14 4.15 -0.88", "O -2.57 1.28 -3.15", "O 2.72 -3.96 -3.27"]}}, "orbital_levels_from_the_vacuum_eV": {"about": "A thin slab's edges differ from a thick crystal's, and may be those of either face. An empty level within 1.2 eV of the vacuum is left out.", "r²SCAN+rVV10": {"clean_slab_over_the_whole_zone": {"highest_filled": -7.39, "lowest_empty": -3.16}, "free_adsorbate": {"highest_filled": -8.42, "lowest_empty": -4.98}, "with_the_adsorbate_on_the_mesh": {"highest_filled": -7.82, "lowest_empty": -4.28, "shares_of_those_on_the_adsorbate": [0.0, 0.66]}}, "HSE06": {"clean_slab_over_the_whole_zone": {"highest_filled": -8.09, "lowest_empty": -2.76}, "free_adsorbate": {"highest_filled": -9.54, "lowest_empty": -4.42}, "with_the_adsorbate_on_the_mesh": {"highest_filled": -8.55, "lowest_empty": -3.85, "shares_of_those_on_the_adsorbate": [0.0, 0.67]}}}, "runs_below": "They are those on the slab with its adsorbate, and any that ran out of memory. The references' had like inputs, and are left out with their warnings. The first steps were stopped after six on purpose, which the DFT code can call a failure.", "run_times": ["relaxations with a learned potential, and not DFT (100 atoms): 36 s on one shared H100.", "search for poses with the learned potential PET-MAD-S 1.6.0 and D3 (100 atoms): 1,236 s on 16 vCPUs (AMD EPYC).", "r²SCAN+rVV10 first steps from several poses in the DFT code, 3 runs (100 atoms): 383 to 926 s each on 8 vCPUs (Intel Xeon).", "r²SCAN+rVV10 relaxation, 8 runs (100 atoms): 105 to 914 s each on 8 vCPUs (AMD EPYC, Intel Xeon).", "r²SCAN+rVV10 single point, 2 runs (100 atoms): 358 to 385 s each on 8 vCPUs (Intel Xeon).", "rev-vdW-DF2 and RPBE single points (100 atoms): 56 s on 8 vCPUs (AMD EPYC).", "HSE06 single point (100 atoms): 682 s on 8 vCPUs (AMD EPYC).", "run in the DFT code that needed more memory: 796 s on 8 vCPUs (AMD EPYC).", "ωB97M-V single point (100 atoms): 1,033 s on 16 vCPUs (AMD EPYC)."]}